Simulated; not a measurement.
{"formula": "Ca6InGa2", "space_group": "Immm", "property": "relaxed structure and formation energy", "method": {"name": "r²SCAN", "program": "dft", "known_error": "On alloys and other crystals with few anions or none in our tests, it missed measured formation enthalpies by 0.05 eV per atom and volumes by 1.5% on average. Its competing phases and elements may have used any of our builds. Put on one zero, their energies agreed within 0.13 meV per atom in nine of ten, but about one magnetic run in fifty ended in another state."}, "notes": ["The hull is built from a list of measured and predicted phases of these elements, in the same method. Most of those were relaxed by a learned potential and then loosely by DFT, which in a few left the potential's cell as it was.", "The states at the Fermi level are averaged over about 0.1 eV.", "A label such as Ca1 counts that element's sites, in the structure's order.", "The formation energy is relative to fcc Ca, tetragonal In and α-Ga.", "Our list of phases has no other structure of this formula, so none was compared."], "caution": "Some of these results are doubtful; see the notes after them.", "structure": {"cell": {"a": 9.996, "b": 10.159, "c": 11.15}, "sites": [["Ca", "8l", 0, 0.1909, 0.2495], ["Ca", "8m", 0.3148, 0, 0.336], ["Ca", "8n", 0.2817, 0.1808, 0], ["In", "2a", 0, 0, 0], ["In", "2c", 0.5, 0.5, 0], ["Ga", "4g", 0, 0.32, 0], ["Ga", "4j", 0.5, 0, 0.1145]], "relaxed_in": "r²SCAN", "before_relaxation": {"source": "a calculated one from the Alexandria database", "space_group": "Immm", "cell": {"a": 10.037, "b": 10.203, "c": 11.147}, "sites": [["Ca", "8l", 0, 0.1922, 0.2489], ["Ca", "8m", 0.3105, 0, 0.3353], ["Ca", "8n", 0.2794, 0.1814, 0], ["In", "2a", 0, 0, 0], ["In", "2c", 0.5, 0.5, 0], ["Ga", "4g", 0, 0.3259, 0], ["Ga", "4j", 0.5, 0, 0.1162]]}}, "values": {"formation_energy_eV_per_atom": -0.404, "energy_above_hull_meV_per_atom": 34, "cohesive_energy_eV_per_atom": 2.69, "band_gap_eV": 0.0, "states_at_fermi_level_per_eV_per_atom": 0.73, "unenhanced_sommerfeld_coefficient_mJ_per_K2_per_mol_of_atoms": 1.72, "density_g_per_cm3": 2.9, "volume_Å3_per_atom": 31.45, "magnetic_order": "ferromagnetic", "kind_of_order_is_decided_in_this_method": false, "net_moment_μB_per_formula_unit": 0.4, "dimensions_of_bonding": 3, "is_polar": false, "nearest_neighbours_Å": {"Ga–Ga": 2.55, "Ca–Ga": 3.08, "In–Ga": 3.25, "Ca–In": 3.36}, "neighbours": {"Ca1": "2 Ga at 3.08 and 3.49 Å, 2 In at 3.39 and 3.40 Å and 9 Ca at 3.77 to 3.96 Å", "Ca2": "3 Ga (1 at 3.09 and 2 at 3.18 Å), 1 In at 3.64 Å and 8 Ca at 3.66 to 3.85 Å", "Ca3": "3 Ga (2 at 3.13 and 1 at 3.15 Å), 2 In at 3.36 and 3.91 Å and 7 Ca at 3.67 to 3.96 Å", "In1": "2 Ga at 3.25 Å and 8 Ca (4 at 3.36 and 4 at 3.39 Å)", "In2": "12 Ca (4 at 3.40, 4 at 3.64 and 4 at 3.91 Å) [icosahedron]", "Ga1": "8 Ca (2 at 3.08, 2 at 3.15 and 4 at 3.18 Å) and 1 In at 3.25 Å", "Ga2": "1 Ga at 2.55 Å and 8 Ca (2 at 3.09, 4 at 3.13 and 2 at 3.49 Å)"}, "lowest_mixture_of_other_formulas": [{"formula": "Ca5InGa2", "space_group": "I4/mcm", "share_of_atoms": 0.567, "formation_energy_eV_per_atom": -0.48, "structure_is_from": "Alexandria"}, {"formula": "Ca28Ga11", "space_group": "Imm2", "share_of_atoms": 0.286, "formation_energy_eV_per_atom": -0.362, "structure_is_from": "the Materials Project"}, {"formula": "Ca8In3", "space_group": "P-1", "share_of_atoms": 0.148, "formation_energy_eV_per_atom": -0.423, "structure_is_from": "the Materials Project"}], "energy_above_that_mixture_meV_per_atom": 34}, "notes_on_the_results": {"notes": ["DFT reaches this structure both by itself and after a learned potential has taken the relaxation's first steps. No distortion of lower symmetry was looked for, except any that an order of spins or orbitals brings, so the crystal may be unstable against one.", "The magnetic order is undecided, since no order with opposed spins was tried. DFT often gives a metal weak moments that the real one lacks, so this one's may not be real."]}, "run_times": {"relaxation_and_ground_state": ["The learned potential PET-MAD, first guess at the structure, which DFT may not use (18 atoms): 11 s on 4 vCPUs (Intel Xeon).", "r²SCAN single point, 3 runs (18 atoms): from 22 s (72 k-points, light settings) to 62 s (16 k-points, spin-polarised) on 4 vCPUs (Intel Xeon), summing to 2.4 min.", "r²SCAN single point, 4 runs (18 atoms): from 16 s (72 k-points, spin-polarised, light settings) to 63 s (192 k-points, spin-polarised) on 16 vCPUs (Intel Xeon), summing to 2.1 min.", "r²SCAN relaxation, 4 runs (18 atoms): from 20 s (72 k-points, 5 steps) to 63 s (72 k-points, spin-polarised, 5 steps) on 16 vCPUs (Intel Xeon), summing to 2.6 min.", "r²SCAN single point with band energies (18 atoms, 192 k-points, bands at 90 k-points, spin-polarised): 2.5 min on 16 vCPUs (Intel Xeon).", "Together these used 2.1 vCPU-hours."]}}